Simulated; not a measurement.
{"formula": "Ti2Pd2AlSb", "space_group": "I-42d", "property": "spin–orbit splittings at the band edges", "method": {"name": "r²SCAN with spin–orbit coupling", "program": "dft", "known_error": "In our tests on 11 semiconductors with no atom heavier than tellurium, r²SCAN's split-off energies were typically 5% under the measured ones (in Carrier and Wei, arXiv:cond-mat/0403409), while its gaps are usually too narrow, and its spin splittings have had only one test against measurement (Sakano et al., arXiv:1205.3005)."}, "notes": ["The bands, and so the gap, were made self-consistent with spin–orbit coupling, with no atom moved.", "The remaining notes are on the crystal's structure and ground state.", "In an intermetallic compound, boride, carbide or silicide of a transition metal, the gap in r²SCAN can be too wide as well as too narrow."], "values": {"r²SCAN_gap_without_the_coupling_eV": 0.67, "r²SCAN_gap_with_the_coupling_eV": 0.64, "valence_top_at": "Γ", "conduction_bottom_at": "Γ", "valence_spin_splitting_meV": 0, "conduction_spin_splitting_meV": 0, "conduction_spin_splitting_coefficient_α_eV_Å": 0.13}, "structure": {"cell": {"a": 6.075, "c": 12.145}, "sites": [["Ti", "8c", 0, 0, 0.2448], ["Pd", "8d", 0.2383, 0.25, 0.125], ["Al", "4a", 0, 0, 0], ["Sb", "4b", 0, 0, 0.5]], "relaxed_in": "r²SCAN", "starting_structure": "a calculated one from the Open Quantum Materials Database"}, "ground_state": {"method": "r²SCAN", "program": "dft", "energy_above_hull_meV_per_atom": 59, "magnetic_order": "none"}, "notes_on_the_results": {"notes": ["Without the coupling, neither edge is a threefold level that lies clear of the other bands, so no split-off energy is given.", "Spins at the valence edge: the band's two branches lie within 1 meV of each other. At Γ the level is fourfold, or nearly, so no one linear coefficient describes it.", "Spins at the conduction edge: the band's two branches lie within 1 meV of each other. Near Γ they part by 2αk, with a linear coefficient α of 0.13 eV Å across [0 0 1] and next to nothing along it. The spins turn the opposite way to k as k goes round the point, in Dresselhaus's pattern. Their component along any one axis makes up at most 50% of their squared length, with each direction of k weighted by its splitting squared. Rashba's pattern makes up 0% of the spins' squared length, with the same weights."]}, "run_times": {"this_property": ["r²SCAN+SOC single point with band energies (12 atoms, 75 k-points, with a search for the band edges over many further k-points): 44 s on 16 vCPUs (AMD EPYC)."]}}